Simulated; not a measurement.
{"formula": "Hf2AuZn2", "space_group": "P4/mbm", "property": "plasma frequency and Fermi velocity", "method": {"name": "r²SCAN", "program": "The DFT code and BoltzTraP2 26.3.1", "known_error": "In our tests on 28 metals, its plasma frequencies missed the measured ones by 13% in the median and were mostly too high, most of all in the magnets Fe and FeSn, at 1.7 and 2.6 times the measured."}, "notes": ["BoltzTraP2 interpolated the bands from 125 irreducible k-points. The sums over the Fermi surface are at 300 K, without spin–orbit coupling. The plasma frequency is Drude's, unscreened. All electrons are taken to have one mean free path λ, which isn't calculated. Correlations that make electrons heavier are left out."], "values": {"plasma_frequency_eV": 3.01, "rms_fermi_velocity_1e5_m_per_s": 3.56, "resistivity_times_mean_free_path_1e-16_ohm_m2": 20.8, "lowest_plasma_frequency_eV": 2.2, "highest_plasma_frequency_eV": 4.17, "resistivity_times_mean_free_path_along_best_axis_1e-16_ohm_m2": 11.4, "resistivity_times_mean_free_path_along_worst_axis_1e-16_ohm_m2": 35.6}, "structure": {"cell": {"a": 6.639, "c": 3.969}, "sites": [["Hf", "4g", 0.1697, 0.6697, 0], ["Au", "2b", 0, 0, 0.5], ["Zn", "4h", 0.3704, 0.8704, 0.5]], "relaxed_in": "r²SCAN", "starting_structure": "a calculated one from the Alexandria database"}, "ground_state": {"method": "r²SCAN", "program": "dft", "energy_above_hull_meV_per_atom": 29, "magnetic_order": "none"}, "notes_on_the_results": {"notes": ["The plasma frequency is 2.20 eV in the ab plane and 4.17 along c, with a root mean square of 3.01. On their own k-mesh, these sums have 0.48 states per eV and atom at the Fermi level.", "The resistivity times λ is 35.6 × 10⁻¹⁶ Ω m² in the ab plane and 11.4 along c, with a harmonic mean of 20.8."]}, "run_times": {"this_property": ["r²SCAN single point with band energies (10 atoms, 250 k-points, bands at 54 k-points): 18 s on 4 vCPUs (AMD EPYC).", "r²SCAN single point with band energies, 2 runs (10 atoms, 250 k-points): 14 s (bands at 320 k-points) and 15 s (bands at 125 k-points) on 16 vCPUs (AMD EPYC).", "BoltzTraP2, band interpolation and Boltzmann transport, 2 runs (10 atoms, 8 bands): 3 s (54 irreducible k-points) and 3 s (125 irreducible k-points) on 4 vCPUs (AMD EPYC).", "Together these used 9.3 vCPU-minutes."]}}